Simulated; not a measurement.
{"formula": "Ba3Sr2In2", "space_group": "R-3m", "property": "Bader charges", "method": {"name": "r²SCAN, with Bader's analysis of the density", "program": "our DFT code", "known_error": "In our tests on over 100 crystals, our DFT code's and VASP's mean charges of an element differed by 0.01 e in the median, and by about 0.3 e at most, in perchlorates, where our DFT code's match a calculation with all the electrons."}, "notes": ["A Bader charge is not an oxidation state: in a salt it's usually smaller, and in an alloy it also counts how the atoms share the space.", "Our own script averages the atoms' charges, and gives any maximum of the density on a bond between two like atoms of a non-metal or metalloid to those atoms.", "Electrons between the atoms, as in an electride, count as an atom's unless the density has a maximum there.", "The remaining notes are on the crystal's structure and ground state.", "r²SCAN can give a metal moments that are too large, or that the real one lacks, and can choose the wrong order."], "structure": {"cell": {"a": 5.956, "c": 29.505}, "sites": [["Ba", "3a", 0, 0, 0], ["Ba", "6c", 0, 0, 0.1365], ["Sr", "6c", 0, 0, 0.3913], ["In", "6c", 0, 0, 0.2615]], "relaxed_in": "r²SCAN", "starting_structure": "a calculated one from the Alexandria database"}, "values": {"mean_charges_e": {"Ba": 0.88, "Sr": 1.18, "In": -2.51}, "mean_basin_volumes_Å3": {"Ba": 37.9, "Sr": 26.1, "In": 68.2}}, "ground_state": {"method": "r²SCAN", "program": "our DFT code", "energy_above_hull_meV_per_atom": 28, "magnetic_order": "ferromagnetic"}, "run_times": {"this_property": ["Our DFT code, r²SCAN single point with Bader charges, 2 runs (7 atoms, 338 k-points, spin-polarised): 34 to 35 s each on 16 vCPUs (AMD EPYC)."]}}